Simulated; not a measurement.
{"formula": "La3GaO6", "space_group": "Cmc2_1", "property": "point defect", "of": {"defect": "Zr on La's site", "site": ["La", "4a", 0, 0.1053, 0]}, "method": {"name": "DD-RSH-CAM supercell at one k-point, with the atoms held where r²SCAN left them after a search in PBEsol, and corrected for its size", "program": "VASP 6.6.1, with our DFT code for the band gap and the permittivities, and pydefect 0.10.1 for the correction", "known_error": "Seventeen donors' levels were 0.19 eV from measured ones on average, but the six deeper than 0.1 eV were 0.4 off and the worst 1.7."}, "notes": ["VASP then ran DD-RSH-CAM on four of the defect's structures and on the perfect cell, with the atoms held. Those are the states that were stable in r²SCAN or might become so, with any other spin that lay lowest in PBEsol but that neither of the two could hold, and the hybrid hasn't tested any other charge. The valence-band top is the perfect cell's highest level, moved by r²SCAN's step from its k-point to the true top, and the gap of 6.7 eV is DD-RSH-CAM's by our DFT code. DD-RSH-CAM's share of exact exchange falls from 100% at short range to 25% at long range, which is the inverse of the crystal's electronic permittivity, and is half way between at 0.3 Å.", "Where Zr has a partly filled d or f shell, its levels are less sure, since its structures and spins come from semilocal functionals, and a hybrid too can misplace such a shell. Much of the conduction-band bottom lies on La, whose 4f levels r²SCAN misplaces, so the defect's levels are less sure than usual.", "Only the nearest neighbours are listed, so longer bonds may be left out.", "In our tests on nine oxides of Zn, Cd or main-group metals, DD-RSH-CAM's gap was always wider than the measured one, by 0.7 eV on average. So this gap may be too wide, and levels may lie nearer one edge or both than is given.", "The remaining notes are on the crystal's structure and ground state.", "The gap in r²SCAN is typically 20 to 30% too narrow, by our tests."], "structure": {"cell": {"a": 9.404, "b": 11.829, "c": 5.684}, "sites": [["La", "4a", 0, 0.1053, 0], ["La", "8b", 0.1937, 0.3929, 0.0375], ["Ga", "4a", 0, 0.3085, 0.5752], ["O", "4a", 0, 0.286, 0.2537], ["O", "4a", 0, 0.4547, 0.6992], ["O", "8b", 0.1516, 0.2402, 0.7365], ["O", "8b", 0.159, 0.0114, 0.2719]], "relaxed_in": "r²SCAN", "starting_structure": "a calculated one from the Materials Project"}, "values": {"host_band_gap_eV": 6.74, "stable_charges": [1, -1], "transition_levels": [{"charges": "+1/-1", "above_valence_band_eV": 5.17, "below_conduction_band_eV": 1.57}]}, "ground_state": {"method": "r²SCAN", "program": "our DFT code", "energy_above_hull_meV_per_atom": 0, "magnetic_order": "none"}, "notes_on_the_results": {"notes": ["Charges from +1 to −1 were calculated, in a supercell of 60 atoms whose images lie 9.5 Å apart. There, at one mean-value k-point, away from Γ, VASP relaxed 13 defect structures with PBEsol, and then, with r²SCAN, the best at each charge that the defect held. A relaxation stops, often at its first step in the second functional, once it is predicted to gain under 4 meV more in the first or 8 meV in the second, and that gain is counted. One that runs out of steps may have up to 50 meV left. The size correction (after Kumagai and Oba) uses a static permittivity of 16.4 to 18.5 by axis. Of two sites it is on the one that is lowest at a charge of +1, by 0.03 eV in PBEsol. Its other charges were started only there, and on another site its levels may differ.", "As the Fermi level rises through the gap, the defect's charge goes from +1 to −1. (+1/−1) lies 5.17 eV above the valence-band top and 1.57 eV below the conduction-band bottom. It takes more than one electron at once (negative U), and there the charge 0 lies 0.58 eV higher.", "Counting from the valence-band top, the study from r²SCAN's energies, in HSE06's gap of 5.5 eV, has (+1/−1) at 4.15 eV. That puts (+1/−1) 1.33 eV below HSE06's conduction-band bottom.", "At a charge of +1, it has 7 O at 2.10 to 2.63 Å, where La had 7 O at 2.41 to 2.61 Å. At a charge of −1, it has 6 O at 1.95 to 2.52 Å, where La had 7 O at 2.41 to 2.61 Å (of which 1 O is now 3.47 Å away), and lies 0.3 Å off the site, and one O atom has moved 1.1 Å towards the defect's site."]}, "run_times": {"this_property": ["Our DFT code, r²SCAN DFPT permittivity and Born charges with their ground state (20 atoms, 32 k-points, further k-points of its own for the field's response): 18 s on 16 vCPUs (AMD EPYC).", "Our DFT code, RPA@r²SCAN dielectric matrix at one q-point with its ground state (20 atoms, 2 k-points, 1,319 empty bands, 150 eV screening cutoff): 31 s on 16 vCPUs (AMD EPYC).", "Our DFT code, DD-RSH-CAM single point (20 atoms, 16 k-points): 76 s on 16 vCPUs (AMD EPYC).", "Our DFT code, DD-RSH-CAM's screened stand-in single point with band energies (20 atoms, 16 k-points, bands at 1 k-point): 82 s on 16 vCPUs (AMD EPYC).", "Our DFT code, r²SCAN single point (20 atoms, 32 k-points): 17 s on 4 vCPUs (AMD EPYC).", "Our DFT code, HSE06 single point with band energies (20 atoms, 16 k-points, bands at 1 k-point): 1.8 min on 16 vCPUs (AMD EPYC).", "Our DFT code, r²SCAN single point with band energies (20 atoms, 54 k-points, bands at 4 k-points): 24 s on 4 vCPUs (AMD EPYC).", "Our DFT code, r²SCAN DFPT Γ-point phonons, permittivity and Born charges with their ground state (20 atoms, 32 k-points, further k-points of its own for the field's response): 55 s on 16 vCPUs (AMD EPYC).", "pydefect, finite-size charge corrections, 23 runs: 2 to 6 s each on 4 vCPUs, summing to 57 s.", "Its runs, timed or not, include those on the perfect crystal, and the semilocal search for the defect's structures."]}}